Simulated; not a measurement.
{"step": "CH3CCHC* → CH2CCHC* + H*", "face": "Ni₂Al₃(10-11)", "about": "Part of a network of reactions for the thermal atomic layer deposition of Ni2Al3 on itself. The slab was cut from the crystal at rev-vdW-DF2's lattice (a = 4.023, c = 4.895 Å), and is 8.5 Å thick, with its lowest 56% of atoms held and Al outermost. In rev-vdW-DF2 it had the lowest surface energy of 27 endings of 9 low-index faces that aren't polar, each in its smallest cell, at chemical potentials midway between those of the film's equilibria with its two neighbouring solids. In rev-vdW-DF2's tests of this slab with Cl, CO and an adatom, a finer k-mesh than the energies' moved an energy of adsorption by up to 0.01 eV (0.9%), a wider cell (where the site was the same) by 0.01 eV (0.9%), and more held layers by 0.04 eV (2.9%), where the percentages are of those energies' mean size.", "method": "Plane-wave PAW DFT in our DFT code. rev-vdW-DF2 made the structures and vibrations, from starts that learned potentials proposed, and r²SCAN+rVV10, optB88-vdW and RPBE are single points on those structures. optB88-vdW is close kin to rev-vdW-DF2, so their agreement shows little, and RPBE has no dispersion, so it binds large fragments too weakly. A star marks what is adsorbed. Each fragment is alone in its cell on a clean face, where a film that grows is crowded and rough. Energies are electronic, with no zero-point energy unless they say so. The slab is Al60Ni30, with its lowest 50 atoms held, in a cell of 1.21 nm² by 25 Å, with a dipole correction. Its k-mesh is 2×2 shifted for structures and 3×3 for energies, which are extrapolated from a Gaussian smearing of 0.2 eV. Each energy had a search for lower electronic states. rev-vdW-DF2's also tested for a magnet, and the other methods have spin only where it found one. Wavenumbers are with the slab held still, so by the reduced mass the stretch of a bond to one of its atoms is too low, by up to about half where that atom is much the lighter. Reactants and products are each at their lowest found, and apart, from runs that aren't among those timed here. Atoms count as bonded within 1.22 times the sum of their covalent radii plus 0.1 Å, and hollows of different stacking aren't told apart.", "search": "The learned potential PET-MAD began 18 scans and 40 guesses with the bonds half made, and refined the lowest, which it also tried at 24 other places. Another learned potential climbed from 32 copies of the lowest tops. DFT tried 3 of the lowest paths, and a lower one may exist. Moves between sites and conformers are taken to be faster than the step. One calculator jumped between all these structures, which is the likely cause of any warning on its trajectory's energy.", "known_errors": ["Against 15 barriers of small molecules on Ru, Rh, Ir and NiAl, derived from measurements (three are those of functionals that match molecular beams, one of them RPBE), the mean absolute error was 0.41 eV (46% of the mean size) in rev-vdW-DF2, 0.50 (55%) in r²SCAN+rVV10, 0.35 (39%) in optB88-vdW and 0.16 (18%) in RPBE. On average rev-vdW-DF2 put the 7 from the gas 0.56 eV (77%) too low, the 5 splittings on the surface 0.29 eV (31%) too low and the 3 recombinations 0.28 eV (22%) too high. In rev-vdW-DF2, 29 differences between them of over 0.2 eV (0.87 on average) were 58% off, and 86% had the right sign. So rev-vdW-DF2 missed our pass mark (0.2 eV and 25%, with differences under 50% off and 85% right in sign). RPBE met it. Trends between faces are barely tested. No measured case had a halogen, a precursor or a large ligand, or was on Mo or a silicide.", "A random 162 steps were searched again on PET-MAD alone, about three times as hard and from another seed. In rev-vdW-DF2 its top was over 0.1 eV lower (about 14% of a typical barrier) in 24, and that much higher in 11. Only 10 of the lower ones were converged saddles that lead to the products, and those were at most 0.5 eV lower.", "As a test of the program alone, VASP made r²SCAN+rVV10 single points on the same structures for 1099 steps of smaller fragments without spin. Its barriers differed from our DFT code's by a mean 0.004 eV (0.6% of their mean size), and by at most 0.03."], "outcome": "The top is a saddle that was converged on DFT's forces, with a negative curvature along its mode. DFT relaxations from its two sides gave the structures before and after it. Those could stop at 0.05 eV/Å, so either may be a shelf and no true minimum.", "top_above_the_reactants_eV": {"rev-vdW-DF2": 1.05, "r²SCAN+rVV10": 1.15, "optB88-vdW": 1.06, "RPBE": 1.27, "range": "0.22 eV, 19% of their mean size (0.10 eV without RPBE)"}, "reaction_energy_eV": {"rev-vdW-DF2": 0.18, "r²SCAN+rVV10": 0.19, "optB88-vdW": 0.17, "RPBE": 0.36, "range": "0.19 eV, 84% of their mean size (0.02 eV without RPBE)", "signs": "agree"}, "rates": {"about": "By transition-state theory, at kT/h over the highest in free energy of the top and the two sides, with no tunnelling, diffusion or count of equivalent paths. Where two fragments meet, a constant is per site, and is to be multiplied by both coverages. The adsorbate's atoms vibrate harmonically on a rigid slab, with imaginary modes and those under 50 cm⁻¹ raised to that, which understates the entropy of what is loosely bound.", "°C": [200, 300, 400], "forward": {"rev-vdW-DF2_zero_point_change_to_the_top_eV": -0.17, "rev-vdW-DF2_prefactor_over_the_top_at_300_°C_per_s": "1.3e+12", "log10_rate_constant_per_s": {"rev-vdW-DF2": [2.7, 4.4, 5.6], "r²SCAN+rVV10": [1.7, 3.5, 4.8], "optB88-vdW": [2.6, 4.3, 5.5], "RPBE": [0.3, 2.4, 3.9], "range": [2.4, 2.0, 1.7], "range_without_RPBE": [1.0, 0.9, 0.8]}}, "backward": {"rev-vdW-DF2_zero_point_change_to_the_top_eV": -0.01, "rev-vdW-DF2_prefactor_over_the_top_at_300_°C_per_s": "7.1e+12", "log10_rate_constant_per_s": {"rev-vdW-DF2": [3.7, 5.3, 6.5], "r²SCAN+rVV10": [2.7, 4.5, 5.8], "optB88-vdW": [3.5, 5.1, 6.3], "RPBE": [3.2, 4.9, 6.1], "range": [1.0, 0.8, 0.7], "range_without_RPBE": [1.0, 0.8, 0.7]}}}, "in_rev-vdW-DF2": {"apart": {"CH3CCHC*": "C to 4 Al; C to 1 Al (×2)", "CH2CCHC*": "C to 4 Al; C to 2 Al; C to 1 Al (×2)", "H*": "H to 1 Al"}, "along_the_path": {"before": {"eV_against_the_top_on_the_structures_mesh": -0.99, "parting_C5–H6_Å": 1.1, "bonded": "C to 4 Al; C to 1 Al (×2)"}, "top": {"eV_against_the_top_on_the_structures_mesh": 0.0, "parting_C5–H6_Å": 1.7, "bonded": "C to 3 Al; C to 1 Al (×2); H to 1 Al"}, "after": {"eV_against_the_top_on_the_structures_mesh": -0.39, "parting_C5–H6_Å": 3.53, "bonded": "C to 3 Al; C to 1 Al (×2); H to 1 Al"}}, "at_the_top": {"bonds_to_the_slab_Å": {"C1–Al(s)": [1.94, 2.04, 2.16], "C2–Al(s)": [2.38], "C4–Al(s)": [2.0], "H6–Al(s)": [1.75]}, "own_bonds_Å": {"C1–C2": 1.43, "C2–H3": 1.11, "C2–C4": 1.42, "C4–C5": 1.39, "C5–H7": 1.1, "C5–H8": 1.1}, "bader_charge_e": -3.2, "bader_charges_e": {"C1": -1.89, "C2": -0.18, "H3": 0.02, "C4": -0.63, "C5": -0.06, "H6": -0.5, "H7": 0.01, "H8": 0.03}, "work_function_eV": {"clean": 3.87, "with_it": 3.97}, "largest_move_of_a_slab_atom_Å": 0.41, "wavenumbers_cm-1": "798i 165 185 258 277 336 377 437 479 541 678 790 866 896 956 1142 1189 1210 1282 1392 1475 2916 2984 3056", "structure_Å": "C1 0.00 0.00 0.99; C2 0.32 -0.95 2.02; H3 1.07 -0.70 2.80; C4 -0.31 -2.22 2.00; C5 0.20 -3.29 2.73; H6 1.51 -3.86 1.80; H7 -0.33 -4.25 2.77; H8 0.89 -3.12 3.56; Al(s) 1.41 -1.24 -0.07; Al(s) -1.68 0.60 -0.01; Al(s) 0.89 1.48 0.10; Al(s) -1.22 -2.12 0.23; Al(s) 2.19 -3.92 0.20"}}, "run_times": ["a search for a fragment's poses with the learned potential PET-MAD (98 atoms): 725 s on 16 vCPUs (AMD EPYC).", "a search for a step's saddles with the learned potential PET-MAD (98 atoms): 914 s on 16 vCPUs (Intel Xeon).", "rev-vdW-DF2 search for a saddle and its ends in our DFT code, with the learned potential PET-MAD choosing the steps, 2 runs (98 atoms): 579 to 789 s each on 16 vCPUs (Intel Xeon).", "rev-vdW-DF2 relaxation of a slab in our DFT code (90 atoms): 31 s on 16 vCPUs (AMD EPYC).", "rev-vdW-DF2 single point on a slab in our DFT code, with a search for lower electronic states, 3 runs (90 to 98 atoms): 43 to 650 s each on 16 vCPUs (Intel Xeon).", "r²SCAN+rVV10 single point on a slab in our DFT code, with a search for lower electronic states, 2 runs (90 to 98 atoms): 135 to 489 s each on 16 vCPUs (AMD EPYC, Intel Xeon).", "optB88-vdW single point on a slab in our DFT code, with a search for lower electronic states, 2 runs (90 to 98 atoms): 32 to 50 s each on 16 vCPUs (AMD EPYC).", "RPBE single point on a slab in our DFT code, with a search for lower electronic states, 2 runs (90 to 98 atoms): 42 to 106 s each on 16 vCPUs (AMD EPYC, Intel Xeon).", "searches for saddles and their ends with a learned potential, and not DFT (98 atoms): 23 s on one shared H100.", "rev-vdW-DF2 force constants of an adsorbate by finite differences in our DFT code, 2 runs (98 atoms): 422 to 526 s each on 16 vCPUs (AMD EPYC, Intel Xeon)."]}